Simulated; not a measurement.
{"formula": "GaS", "space_group": "P6_3/mmc", "property": "relaxed structure and ground state", "method": {"name": "B3LYP", "program": "dft", "in_general": "The crystal is relaxed with density functional theory in a plane-wave PAW code, using B3LYP, a hybrid functional that was fitted to molecules, with a fifth of exact exchange, with spin. DFT starts from a learned potential's guess (PET-MAD or PET-OMat) where that lies near the starting structure, and from the starting structure too where the guess goes far. A few collinear magnetic orders are tried wherever a moment survives, and the relaxation keeps the starting symmetry unless such an order lowers it. All this is at 0 K, for perfectly ordered crystals, without zero-point energy, spin–orbit coupling, a Hubbard U or long-range dispersion forces. Here r²SCAN relaxes each crystal first and searches its magnetic orders. B3LYP then relaxes it again on a coarser k-mesh, and its energy is corrected to the usual mesh by the change that r²SCAN shows between the two. In HSE06, where we tested it, that leaves an error of about 2 meV per atom in an insulator, and up to 20 in a metal. Where both functionals give a crystal no moments and a gap of over 0.15 eV, and r²SCAN shows that the coarser mesh displaces its structure, that is corrected in the same way."}, "caution": "Some of these results are doubtful; see the notes after them.", "values": {"volume_Å3_per_atom": 32.66, "density_g_per_cm3": 2.59, "formation_energy_eV_per_atom": -0.797, "band_gap_eV": 3.25, "least_direct_gap_eV": 3.36, "magnetic_order": "none"}, "structure": {"cell": {"a": 3.673, "c": 22.362}, "sites": [["Ga", "4f", "1/3", "2/3", 0.1945], ["S", "4f", "1/3", "2/3", 0.6476]], "relaxed_in": "B3LYP", "starting_structure": "a measured one from the Crystallography Open Database", "before_relaxation": {"space_group": "P6_3/mmc", "cell": {"a": 3.585, "c": 15.5}, "sites": [["Ga", "4f", "1/3", "2/3", 0.17], ["S", "4f", "1/3", "2/3", 0.6]]}}, "measured": ["Measured at an unlisted temperature: a = 3.585 Å and c = 15.500 Å (Wyckoff, Crystal Structures, volume 1, 1963; COD 9008966). The relaxed volume is 51.4% larger. In the measured cell, the relaxed fractional coordinates put every atom within 0.74 Å of its measured place."], "notes_on_the_results": {"notes": ["Relaxed GaS: space group P6_3/mmc, 8 atoms in the primitive cell, 32.66 Å³ per atom, 2.59 g/cm³", "Neighbours: Ga has 3 S at 2.37 Å and 1 Ga at 2.48 Å [GaS₃, with angles of 102°]. S has 3 Ga at 2.37 Å.", "The strongest bonds, judged by their lengths, form layers, and the shortest contact between those is S–S at 6.93 Å.", "Formation energy: −0.797 eV per atom, from α-Ga (space group Cmce) and orthorhombic S₈ (space group Fddd).", "Magnetism: no moments.", "r²SCAN had relaxed the crystal to 22.56 Å³ per atom.", "Band gap (B3LYP): 3.25 eV, indirect, from a point near k = (0.09, 0.06, 0) to Γ. At their nearest, the two edges' k-points lie 0.26 Å⁻¹ apart. The least direct gap is 3.36 eV, at Γ. On this structure r²SCAN's gap is 2.50 eV, and its least direct gap is 2.59 eV. Here k is in the reciprocal axes of the conventional cell."], "on_the_method": {"caveats": ["Its layers, chains or molecules are all but unbound in this functional, so its volume probably depends on where the relaxation stopped."]}}, "run_times": {"this_calculation": ["r²SCAN single point, 3 runs (8 atoms): from 3 s (25 k-points) to 9 s (98 k-points, spin-polarised) on 4 vCPUs (Intel Xeon), summing to 20 s.", "r²SCAN relaxation, 2 runs (8 atoms): 17 s (363 k-points, 4 steps) and 21 s (98 k-points, 9 steps) on 4 vCPUs (Intel Xeon).", "B3LYP relaxation, 2 runs (8 atoms): 30 s (25 k-points, 4 steps) and 5.2 min (54 k-points, 22 steps) on 16 vCPUs (Intel Xeon).", "r²SCAN single point with band energies, 2 runs (8 atoms, 36 k-points): 4 s (bands at 11 k-points) and 33 s (bands at 43 k-points) on 4 vCPUs (Intel Xeon).", "B3LYP single point with band energies (8 atoms, 36 k-points, bands at 1 k-point): 40 s on 16 vCPUs (Intel Xeon).", "Together these used 1.8 vCPU-hours."]}}